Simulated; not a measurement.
{"formula": "TaV3Mn4", "space_group": "Pmmm", "property": "relaxed structure and formation energy", "method": {"name": "r²SCAN", "program": "dft", "known_error": "On magnetic metals in our tests, it missed measured formation enthalpies by 0.08 eV per atom and volumes by 2% on average. Its competing phases and elements may have used any of our builds. Put on one zero, their energies agreed within 0.13 meV per atom in nine of ten, but about one magnetic run in fifty ended in another state."}, "notes": ["A learned potential took the relaxation's first steps, and DFT finished it. No distortion of lower symmetry was looked for, except any that an order of spins or orbitals brings, so the crystal may be unstable against one.", "The values with spin–orbit coupling rest on a further run, with no atom moved and the spins started along c. All the others leave it out.", "The hull is built from a list of measured and predicted phases of these elements, in the same method. Most of those were relaxed by a learned potential and then loosely by DFT, which in a few left the potential's cell as it was.", "In our tests the cohesive energies of 22 transition metals missed by 0.4 eV per atom on average, and a compound carries its elements' errors in proportion.", "The states at the Fermi level are averaged over about 0.1 eV.", "A label such as V1 counts that element's sites, in the structure's order.", "The formation energy is relative to bcc Ta, bcc V and antiferromagnetic δ-Mn (lower in r²SCAN than its usual form).", "Our list of phases has no other structure of this formula, so none was compared.", "r²SCAN can give a metal moments that are too large, or that the real one lacks, and can choose the wrong order.", "r²SCAN's large moments on V made several metals' volumes over 5% too large in our tests."], "values": {"formation_energy_eV_per_atom": -0.143, "energy_above_hull_meV_per_atom": 57, "cohesive_energy_eV_per_atom": 4.5, "band_gap_eV": 0.0, "states_at_fermi_level_per_eV_per_atom": 0.58, "unenhanced_sommerfeld_coefficient_mJ_per_K2_per_mol_of_atoms": 1.36, "density_g_per_cm3": 8.45, "volume_Å3_per_atom": 13.59, "magnetic_order": "ferrimagnetic", "kind_of_order_is_decided_in_this_method": true, "net_moment_μB_per_formula_unit": 1.51, "formation_energy_with_spin_orbit_eV_per_atom": -0.147, "band_gap_with_spin_orbit_eV": 0.0, "states_at_fermi_level_with_spin_orbit_per_eV_per_atom": 0.56, "dimensions_of_bonding": 3, "is_polar": false, "nearest_neighbours_Å": {"V–Mn": 2.55, "Ta–Mn": 2.6}, "neighbours": {"Ta": "8 Mn (4 at 2.60 and 4 at 2.67 Å), 2 Ta at 3.00 Å and 4 V at 3.02 Å", "V1": "8 Mn (4 at 2.55 and 4 at 2.60 Å) and 6 V at 3.00 Å", "V2": "8 Mn (6 at 2.60 and 2 at 2.62 Å), 4 V at 3.00 Å and 2 Ta at 3.02 Å", "Mn1": "4 Ta at 2.60 Å, 4 V at 2.62 Å and 6 Mn (2 at 3.00 and 4 at 3.06 Å)", "Mn2": "8 V at 2.60 Å and 6 Mn (4 at 2.96 and 2 at 3.00 Å)", "Mn3": "6 V (2 at 2.55 and 4 at 2.60 Å), 2 Ta at 2.67 Å and 6 Mn (2 at 2.96, 2 at 3.00 and 2 at 3.06 Å)"}, "lowest_mixture_of_other_formulas": [{"formula": "VMn", "space_group": "Pm-3m", "share_of_atoms": 0.75, "formation_energy_eV_per_atom": -0.224, "structure_is_from": "the Materials Project"}, {"formula": "TaMn", "space_group": "Pm-3m", "share_of_atoms": 0.25, "formation_energy_eV_per_atom": -0.131, "structure_is_by_analogy": true}], "energy_above_that_mixture_meV_per_atom": 57}, "structure": {"cell": {"a": 3, "b": 4.239, "c": 8.547}, "sites": [["Ta", "1a", 0, 0, 0], ["V", "1c", 0, 0, 0.5], ["V", "2r", 0, 0.5, 0.2515], ["Mn", "1f", 0.5, 0.5, 0], ["Mn", "1h", 0.5, 0.5, 0.5], ["Mn", "2s", 0.5, 0, 0.2583]], "relaxed_in": "r²SCAN", "before_relaxation": {"source": "a calculated one from the Alexandria database", "space_group": "Pmmm", "cell": {"a": 2.933, "b": 4.145, "c": 8.256}, "sites": [["Ta", "1a", 0, 0, 0], ["V", "1c", 0, 0, 0.5], ["V", "2r", 0, 0.5, 0.2573], ["Mn", "1f", 0.5, 0.5, 0], ["Mn", "1h", 0.5, 0.5, 0.5], ["Mn", "2s", 0.5, 0, 0.2603]]}}, "run_times": {"relaxation_and_ground_state": ["The learned potential PET-OMat, first guess at the structure, which DFT may not use (8 atoms): 11 s on 4 vCPUs (AMD EPYC).", "r²SCAN single point, 2 runs (8 atoms, spin-polarised): 49 s (96 k-points) and 84 s (378 k-points, light settings) on 4 vCPUs (AMD EPYC).", "r²SCAN single point, 6 runs (16 atoms, 240 k-points, spin-polarised, light settings): 3.1 to 5.7 min each on 16 vCPUs (AMD EPYC), summing to 27 min.", "r²SCAN relaxation, 4 runs (8 atoms): from 11 s (324 k-points, 7 steps) to 25 s (378 k-points, spin-polarised, 10 steps) on 16 vCPUs (AMD EPYC), summing to 72 s.", "r²SCAN single point, 42 runs (8 atoms): from 9 s (420 k-points, light settings) to 50 s (420 k-points, spin-polarised, light settings) on 4 vCPUs (AMD EPYC), summing to 21 min.", "r²SCAN single point, 14 runs (spin-polarised): from 12 s (8 atoms, 800 k-points) to 40 s (16 atoms, 224 k-points, light settings) on 16 vCPUs (AMD EPYC), summing to 6.2 min.", "r²SCAN single point with band energies (8 atoms, 800 k-points, bands at 342 k-points, spin-polarised): 20 s on 16 vCPUs (AMD EPYC).", "r²SCAN single point with density of states (8 atoms, 216 k-points, 1,728-point k-mesh for the density of states, spin-polarised): 12 s on 16 vCPUs (AMD EPYC).", "r²SCAN+SOC single point with density of states (8 atoms, 216 k-points, 1,728-point k-mesh for the density of states): 41 s on 16 vCPUs (AMD EPYC).", "Together these used 11 vCPU-hours."]}}